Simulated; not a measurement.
{"formula": "Pr3Ni13B2", "space_group": "P6/mmm", "property": "relaxed structure and formation energy", "method": {"name": "r²SCAN", "program": "our DFT code", "known_error": "On magnetic metals in our tests, it missed measured formation enthalpies by 0.08 eV per atom and volumes by 2% on average. Its competing phases and elements may have used any of our builds. Put on one zero, their energies agreed within 0.13 meV per atom in nine of ten, but about one magnetic run in fifty ended in another state."}, "notes": ["A learned potential took the relaxation's first steps, and DFT finished it. No distortion of lower symmetry was looked for, except any that an order of spins or orbitals brings, so the crystal may be unstable against one.", "The hull is built from a list of measured and predicted phases of these elements, in the same method. Most of those were relaxed by a learned potential and then loosely by DFT, which in a few left the potential's cell as it was.", "The states at the Fermi level are averaged over about 0.1 eV.", "A label such as Pr1 counts that element's sites, in the structure's order.", "The formation energy is relative to double hcp Pr, ferromagnetic fcc Ni and α-rhombohedral B.", "Our list of phases has no other structure of this formula, so none was compared.", "Pr is calculated as trivalent, with its 4f electrons held in the core, so their moment and levels are left out. Its PAW file is pslibrary's, regenerated with an added f projector that was set by agreement with VASP.", "Holding 4f in the core leaves false steps in formation energy from one lanthanide to the next. The energy above the hull mostly cancels these steps. A frozen 4f shell overstates the lanthanides' contraction."], "caution": "Some of these results are doubtful; see the notes after them.", "values": {"formation_energy_eV_per_atom": -0.318, "energy_above_hull_meV_per_atom": 3, "band_gap_eV": 0.0, "states_at_fermi_level_per_eV_per_atom": 0.52, "unenhanced_sommerfeld_coefficient_mJ_per_K2_per_mol_of_atoms": 1.23, "density_g_per_cm3": 8.48, "volume_Å3_per_atom": 13.14, "magnetic_order_without_4f_moments": "antiferromagnetic", "kind_of_order_is_decided_in_this_method": false, "net_moment_without_4f_moments_μB_per_formula_unit": 0.0, "dimensions_of_bonding": 3, "is_polar": false, "nearest_neighbours_Å": {"Ni–B": 2.04, "Ni–Ni": 2.43, "Pr–Ni": 2.89}, "neighbours": {"Pr1": "12 Ni at 2.89 Å, 6 B at 2.90 Å and 2 Pr at 3.55 Å", "Pr2": "18 Ni (6 at 2.90, 6 at 3.13 and 6 at 3.28 Å) and 2 Pr at 3.55 and 3.74 Å", "Ni1": "8 Ni (4 at 2.43 and 4 at 2.51 Å) and 4 Pr at 3.13 Å [icosahedron]", "Ni2": "9 Ni (3 at 2.43, 3 at 2.49 and 3 at 2.90 Å) and 3 Pr at 2.90 Å", "Ni3": "2 B at 2.04 Å (90° apart), 6 Ni (2 at 2.49 and 4 at 2.51 Å) and 4 Pr (2 at 2.89 and 2 at 3.28 Å) [1 more Ni at 2.87 Å]", "B": "6 Ni at 2.04 Å and 3 Pr at 2.90 Å [BNi₆Pr₃ tricapped trigonal prism]"}, "lowest_mixture_of_other_formulas": [{"formula": "PrNi4B", "space_group": "P6/mmm", "share_of_atoms": 0.667, "formation_energy_eV_per_atom": -0.37, "structure_is_from": "the Materials Project"}, {"formula": "PrNi5", "space_group": "P6/mmm", "share_of_atoms": 0.333, "formation_energy_eV_per_atom": -0.221, "structure_is_from": "the Materials Project"}], "energy_above_that_mixture_meV_per_atom": 3}, "structure": {"cell": {"a": 5.02, "c": 10.836}, "sites": [["Pr", "1a", 0, 0, 0], ["Pr", "2e", 0, 0, 0.3276], ["Ni", "3g", 0.5, 0, 0.5], ["Ni", "4h", "1/3", "2/3", 0.3196], ["Ni", "6i", 0.5, 0, 0.1326], ["B", "2c", "1/3", "2/3", 0]], "relaxed_in": "r²SCAN", "before_relaxation": {"source": "a calculated one from the Materials Project", "space_group": "P6/mmm", "cell": {"a": 5.046, "c": 10.96}, "sites": [["Pr", "1a", 0, 0, 0], ["Pr", "2e", 0, 0, 0.3296], ["Ni", "3g", 0.5, 0, 0.5], ["Ni", "4h", "1/3", "2/3", 0.319], ["Ni", "6i", 0.5, 0, 0.1331], ["B", "2c", "1/3", "2/3", 0]]}}, "notes_on_the_results": {"notes": ["The relaxed crystal is itself among the listed phases, one from the Materials Project, and the Materials Project or the COD lists a sample in its space group.", "The magnetic order is undecided, since the lowest states are too close to rank with confidence. DFT often gives a metal weak moments, outside its 4f shells, that the real one lacks, so this one's may not be real. In the real crystal, ordered 4f spins can induce such weak moments, and set their order."]}, "run_times": {"relaxation_and_ground_state": ["The learned potential PET-OMat, first guess at the structure, which DFT may not use (18 atoms): 6 s on 4 vCPUs (AMD EPYC).", "Our DFT code, r²SCAN single point, 4 runs (18 atoms): from 16 s (256 k-points, light settings) to 1.8 min (500 k-points, spin-polarised) on 4 vCPUs, summing to 3.2 min.", "Our DFT code, r²SCAN single point, 23 runs (spin-polarised): from 11 s (18 atoms, 256 k-points, light settings) to 2.0 min (36 atoms, 128 k-points, light settings) on 16 vCPUs, summing to 12 min.", "Our DFT code, r²SCAN relaxation (18 atoms, 256 k-points, spin-polarised, 4 steps): 58 s on 4 vCPUs (Intel Xeon 6975P-C).", "Our DFT code, r²SCAN single point with band energies (36 atoms, 300 k-points, bands at 66 k-points, spin-polarised): 67 s on 16 vCPUs (AMD EPYC).", "Together these used 3.7 vCPU-hours."]}}